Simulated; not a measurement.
{"formula": "Co2GeO4", "space_group": "Fd-3m", "property": "a calculation that gave no result", "of": {"calculation": "magnetocrystalline anisotropy", "settings": {"functional": "r2SCAN", "self-consistent": false}}, "method": {"name": "magnetocrystalline anisotropy, for the crystal as relaxed in r²SCAN+U (U = 2.3 eV on Co)", "program": "dft"}, "notes": ["The remaining notes are on the crystal's structure and ground state.", "In our tests on oxides, the gap in r²SCAN with a U missed measured ones by 0.5 eV on average, and was about as often too wide as too narrow.", "r²SCAN+U can choose the wrong magnetic order, or give one to a crystal that really has none."], "caution": "The crystal's structure or ground state is in some doubt; see the notes after the results.", "structure": {"origin_choice": 2, "cell": {"a": 8.335}, "sites": [["Co", "16c", 0, 0, 0], ["Ge", "8b", 0.375, 0.375, 0.375], ["O", "32e", 0.2517, 0.2517, 0.2517]], "relaxed_in": "r²SCAN+U (U = 2.3 eV on Co)", "starting_structure": "a calculated one from the Materials Project"}, "ground_state": {"method": "r²SCAN+U", "program": "dft", "energy_above_hull_meV_per_atom": 0, "magnetic_order": "antiferromagnetic"}, "notes_on_the_results": {"notes": ["The anisotropy is not settled, since the spins' response to spin–orbit coupling comes out unstable. An unstable response may be the method's fault, or the calculated collinear order may be no minimum.", "The remaining notes are on the crystal's structure and ground state.", "One compound that might be among its lowest competing phases, Co₂₉Ge₁₃O₅₆ (from the Materials Project, space group R3, with 98 atoms in its primitive cell), went uncalculated, so the energy above the hull may be too low."]}, "run_times": {"this_calculation": ["r²SCAN single point with force-theorem magnetic anisotropy, stopped by an error, 3 runs (28 atoms, 32 k-points, spin-polarised): 75 s to 7.9 min each on 16 vCPUs (AMD EPYC), summing to 12 min."]}}